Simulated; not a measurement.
{"formula": "Sr3Sn2MoO9", "space_group": "C2/m", "property": "altermagnetism and spin splitting", "method": {"name": "r²SCAN+U (U = 2.7 eV on Mo)", "program": "dft", "known_error": "Its classing of a given order agreed with a second analysis for all 137 antiferromagnets in our tests, so it is as sure as the calculated order and structure."}, "notes": ["These values belong to the calculated collinear order, which may well not be the real one, and another order would have others.", "The values leave out spin–orbit coupling.", "The remaining notes are on the crystal's structure and ground state.", "The gap in r²SCAN+U may be too narrow, but a U on Mo or W can also open a gap in a crystal that is really a metal.", "r²SCAN+U can choose the wrong magnetic order, or give one to a crystal that really has none.", "With a U, an order of the d orbitals can distort a crystal far more than it really does."], "structure": {"cell": {"a": 9.942, "b": 5.701, "c": 7.032, "beta": 90.5}, "sites": [["Sr", "2a", 0, 0, 0], ["Sr", "4i", 0.3337, 0, 0.6717], ["Sn", "4i", 0.3367, 0, 0.1692], ["Mo", "2c", 0, 0, 0.5], ["O", "2b", 0, 0.5, 0], ["O", "4e", 0.25, 0.25, 0], ["O", "4i", 0.1865, 0, 0.361], ["O", "8j", 0.0637, 0.2464, 0.6798]], "relaxed_in": "r²SCAN+U (U = 2.7 eV on Mo)", "starting_structure": "a calculated one from the Alexandria database"}, "values": {"is_altermagnet": false, "largest_spin_moment_within_a_sphere_μB": 1.08}, "ground_state": {"method": "r²SCAN+U", "program": "dft", "energy_above_hull_meV_per_atom": 42, "magnetic_order": "antiferromagnetic"}, "notes_on_the_results": {"notes": ["In the calculated order, spins are parallel out to 5.70 Å, and opposed in all of the Mo–Mo pairs at 5.73 Å and in all at 7.03 Å. The real crystal's pattern can be another.", "It isn't an altermagnet, since a translation takes one spin's atoms to the other's, which makes the two spins' bands the same at every k-point. None of the orders that were searched is one.", "The remaining notes are on the crystal's structure and ground state.", "The crystal's relaxation began in space group P-3m1 with 15 atoms in the primitive cell, and didn't keep that symmetry."]}}